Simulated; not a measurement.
{"formula": "LiGaCl4", "space_group": "P2_1/c", "property": "Seebeck coefficient against doping and temperature", "of": {"carriers": "electrons"}, "method": {"name": "Boltzmann equation at a constant relaxation time, on r²SCAN's bands with spin–orbit coupling", "program": "The DFT code and BoltzTraP2 26.3.1", "known_error": "In our only tests with gaps over 1 eV in r²SCAN, on three oxides and TiCoSb, whose gaps reach 2.2 eV, it fell short of all 14 measured coefficients, typically by a third. Our checks add no k-points between the lines that a note describes, so a value can occasionally be off by several times what they show, above all where many bands cross near an edge, as in a supercell."}, "notes": ["Each mass is that of one parabolic band with as many electrons and the same conductivity or Seebeck coefficient.", "The values without an axis are for grains of all orientations side by side. In so low a symmetry the axes are the conductivity's principal ones, which are found anew at each doping and temperature.", "While one sign of carrier conducts, the coefficient depends on how the relaxation time changes with energy, and not on its length. The second set of values has scattering in proportion to the density of states, which in doped crystals missed measurements by more, nearly always falling short, and sometimes had the wrong sign.", "The highest power factor is sought among the dopings of 10¹⁷ to 10²¹ per cm³ that give the coefficient the carriers' own sign, and leave the Fermi level within 0.5 eV of the gap.", "Doping only moves the Fermi level in the static crystal's bands, which is crude at 10²¹ per cm³. Phonon drag and polarons are left out, and whether the crystal can be so doped or so heated isn't calculated.", "The remaining notes are on the crystal's structure and ground state.", "The gap of a halide in r²SCAN is typically 25 to 35% too narrow, by our tests."], "values": {"net_doping_per_cm3": [1e+18, 1e+19, 1e+20, 1e+21], "seebeck_coefficient_microvolt_per_K": {"300 K": [-450, -256, -95, -24], "600 K": [-543, -346, -164, -48], "900 K": [-601, -404, -215, -73]}, "seebeck_coefficient_with_scattering_by_density_of_states_microvolt_per_K": {"300 K": [-399, -208, -56, 21], "600 K": [-484, -288, -107, 24], "900 K": [-536, -338, -148, 9]}, "seebeck_coefficient_by_axis_microvolt_per_K": {"best conducting": {"300 K": [-452, -258, -99, -34], "600 K": [-550, -353, -172, -69], "900 K": [-616, -418, -231, -98]}, "second": {"300 K": [-448, -254, -92, -7], "600 K": [-536, -339, -157, -16], "900 K": [-589, -391, -200, null]}, "third": {"300 K": [-448, -255, -93, null], "600 K": [-538, -341, -154, null], "900 K": [-587, -389, -198, null]}}, "conductivity_over_relaxation_time_1e18_per_ohm_m_s": {"300 K": [0.038, 0.38, 3.4, 19], "600 K": [0.034, 0.33, 3.1, 17], "900 K": [0.028, 0.28, 2.6, 15]}, "conductivity_over_relaxation_time_by_axis_1e18_per_ohm_m_s": {"best conducting": {"300 K": [0.05, 0.5, 4.7, 32], "600 K": [0.046, 0.46, 4.3, 30], "900 K": [0.04, 0.4, 3.8, 26]}, "second": {"300 K": [0.032, 0.32, 2.8, 13], "600 K": [0.027, 0.27, 2.5, 11], "900 K": [0.022, 0.22, 2.0, 9.4]}, "third": {"300 K": [0.032, 0.31, 2.8, null], "600 K": [0.027, 0.27, 2.5, null], "900 K": [0.022, 0.22, 2.0, null]}}, "fermi_level_above_the_conduction_band_bottom_eV": {"300 K": [-0.07, -0.01, 0.1, 0.36], "600 K": [-0.2, -0.08, 0.07, 0.34], "900 K": [-0.36, -0.18, 0.02, 0.3]}, "conductivity_mass_in_electron_masses": {"300 K": [0.74, 0.75, 0.82, 1.5], "600 K": [0.84, 0.84, 0.91, 1.6], "900 K": [1.0, 1.0, 1.1, 1.9]}, "seebeck_mass_in_electron_masses": {"300 K": [0.71, 0.71, 0.73, 0.78], "600 K": [0.73, 0.73, 0.75, 0.81], "900 K": [0.77, 0.77, 0.78, 0.84]}, "highest_power_factor_over_relaxation_time_1e10_W_per_m_K2_s": {"300 K": 3.4, "600 K": 8.3, "900 K": 13}, "doping_at_that_power_factor_per_cm3": {"300 K": 5e+19, "600 K": 1e+20, "900 K": 2e+20}, "seebeck_coefficient_at_that_power_factor_microvolt_per_K": {"300 K": -134, "600 K": -150, "900 K": -162}, "gap_of_these_bands_eV": 5.17}, "structure": {"cell": {"a": 7.026, "b": 6.546, "c": 12.919, "beta": 92.95}, "sites": [["Li", "4e", 0.1488, 0.019, 0.3683], ["Ga", "4e", 0.2987, 0.1734, 0.6021], ["Cl", "4e", 0.0699, 0.1894, 0.1903], ["Cl", "4e", 0.1871, 0.6358, 0.0674], ["Cl", "4e", 0.3096, 0.1819, 0.9509], ["Cl", "4e", 0.432, 0.6767, 0.8086]], "relaxed_in": "r²SCAN", "starting_structure": "a calculated one from the Materials Project"}, "ground_state": {"method": "r²SCAN", "program": "dft", "energy_above_hull_meV_per_atom": 0, "magnetic_order": "none"}, "notes_on_the_results": {"notes": ["The bands have a gap of 5.17 eV, against a gap of 5.19 eV without spin–orbit coupling.", "The sums count the calculated bands' states within 1.2 eV of the band edges, with BoltzTraP2's limit on the Fermi function's argument (fd._FD_XMAX) set to 60. For the second set, our script finds the mean squared velocity at each energy in bins of 0.005 meV, on up to eight randomly shifted k-meshes.", "BoltzTraP2 interpolated the bands from 458 k-points that symmetry leaves distinct, and misses further points near the edges by about 1 meV. The crystal's lattice planes lie up to 12.9 Å apart, so each k-point near a band edge was put on a line of 16 across the zone, at right angles to those planes. As a check, the sums were repeated with lines of half as many, and with a Fourier series that is smoother from one line to the next, each time with other random shifts. That changes the given tables of Seebeck coefficients and conductivities by 3% or less, with a coefficient's size taken as at least 86 μV/K and at most 500. Any that it changes by over 5%, or doesn't give, is null, as is an axis's coefficient wherever its conductivity is. So is any mass or power factor that rests on one, or itself changes by over 10%, or whose best doping isn't settled."]}, "run_times": {"this_property": ["r²SCAN+SOC single point with band energies, 3 runs (24 atoms, 18 k-points): from 24 s (bands at 26 k-points) to 43 s (bands at 63 k-points) on 16 vCPUs (AMD EPYC), summing to 1.8 min.", "r²SCAN+SOC single point with band energies, 2 runs (24 atoms, 18 k-points): 1.9 min (bands at 182 k-points) and 3.3 min (bands at 181 k-points) on 16 vCPUs (Intel Xeon).", "BoltzTraP2, band interpolation and Boltzmann transport, 3 runs (24 atoms, 30 bands): from 43 s (234 irreducible k-points) to 62 s (458 irreducible k-points) on 4 vCPUs (AMD EPYC), summing to 2.6 min.", "Together these used 2.0 vCPU-hours."]}}